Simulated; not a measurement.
{"formula": "CoP2O7", "space_group": "P2_1", "property": "relaxed structure and formation energy", "method": {"name": "r²SCAN+U (U = 2.3 eV on Co)", "program": "dft", "known_error": "On oxides and halides with a U in our tests, it missed measured formation enthalpies by 0.03 eV per atom and volumes by 1% on average. Its competing phases and elements may have used any of our builds. Put on one zero, their energies agreed within 0.13 meV per atom in nine of ten, but about one magnetic run in fifty ended in another state."}, "notes": ["A learned potential took the relaxation's first steps, and DFT finished it. No distortion of lower symmetry was looked for, except any that an order of spins or orbitals brings, so the crystal may be unstable against one.", "The hull is built from a list of measured and predicted phases of these elements, in the same method. Most of those were relaxed by a learned potential and then loosely by DFT, which in a few left the potential's cell as it was.", "The energies of the metals with a U, and of O₂, F₂ and Cl₂, each have a shift that is fitted to measured formation enthalpies.", "A label such as P1 counts that element's sites, in the structure's order.", "The formation energy is relative to Co's fitted energy, black P (measured enthalpies usually start from red P or else from white P, which lies higher) and O₂'s fitted energy.", "Its gap is called direct or indirect in the zone of the magnetic cell, which is twice as large as the crystal's primitive cell and folds its bands.", "In our tests on oxides, the gap in r²SCAN with a U missed measured ones by 0.5 eV on average, and was about as often too wide as too narrow.", "r²SCAN+U can choose the wrong magnetic order, or give one to a crystal that really has none."], "caution": "Some of these results are doubtful; see the notes after them.", "values": {"formation_energy_eV_per_atom": -1.881, "energy_above_hull_meV_per_atom": 127, "band_gap_eV": 1.32, "gap_is_direct": true, "least_direct_gap_eV": 1.32, "density_g_per_cm3": 3.36, "volume_Å3_per_atom": 11.51, "magnetic_order": "antiferromagnetic", "kind_of_order_is_decided_in_this_method": false, "net_moment_μB_per_formula_unit": 0.0, "dimensions_of_bonding": 3, "is_polar": true, "nearest_neighbours_Å": {"P–O": 1.5, "Co–O": 1.83}, "neighbours": {"Co": "6 O at 1.83 to 1.90 Å [CoO₆ octahedron, angles 82 to 97°]", "P1 and P2": "4 O at 1.50 to 1.60 Å", "O1, O2, O3, O4, O6 and O7": "1 P at 1.50 to 1.54 Å and 1 Co at 1.83 to 1.90 Å (P–O–Co 129 to 145°)", "O5": "2 P at 1.59 and 1.60 Å (126° apart)"}, "lowest_mixture_of_other_formulas": [{"formula": "CoP2O6", "space_group": "C2/c", "share_of_atoms": 0.9, "formation_energy_eV_per_atom": -2.231, "structure_is_from": "the Materials Project"}, {"formula": "O2", "share_of_atoms": 0.1}], "energy_above_that_mixture_meV_per_atom": 127}, "structure": {"cell": {"a": 4.627, "b": 7.653, "c": 6.765, "beta": 106.16}, "sites": [["Co", "2a", 0.222, 0, 0.2274], ["P", "2a", 0.2237, 0.7332, 0.6017], ["P", "2a", 0.389, 0.3194, 1.0058], ["O", "2a", -0.0541, 0.6902, 0.6729], ["O", "2a", 0.1464, 0.458, 0.9602], ["O", "2a", 0.1145, 0.8352, 0.4049], ["O", "2a", 0.2838, 0.1322, 0.0094], ["O", "2a", 0.4202, 0.8669, 0.7663], ["O", "2a", 0.4148, 0.5707, 0.5906], ["O", "2a", 0.405, 0.8163, 0.1375]], "relaxed_in": "r²SCAN+U (U = 2.3 eV on Co)", "before_relaxation": {"source": "a calculated one from the Alexandria database", "space_group": "P2_1", "cell": {"a": 4.981, "b": 8.298, "c": 6.949, "beta": 105.8}, "sites": [["Co", "2a", 0.2167, 0, 0.2277], ["P", "2a", 0.2573, 0.7377, 0.6135], ["P", "2a", 0.3682, 0.3142, 0.9994], ["O", "2a", 0.0173, 0.6721, 0.6866], ["O", "2a", 0.1246, 0.434, 0.9627], ["O", "2a", 0.1609, 0.8366, 0.4254], ["O", "2a", 0.2733, 0.1405, 0.0057], ["O", "2a", 0.438, 0.8597, 0.7809], ["O", "2a", 0.45, 0.5957, 0.5934], ["O", "2a", 0.4685, 0.837, 0.1554]]}}, "notes_on_the_results": {"notes": ["A state with higher spins lies so close that the kind of order isn't decided.", "Another structure of this formula, one from the Materials Project in space group P-1, lies 4 meV per atom below the crystal, which counts as a tie, and its volume is about 2% larger.", "Occupations of the d shells' natural orbitals, out of 1 for each spin, with U = 2.3 eV on Co: Co, majority 1.00 × 2, 0.99, 0.52, 0.48 and minority 0.99 × 2, 0.44, 0.31, 0.25.", "The electrons with a U may settle in several states, and this is the lowest that a search found in this cell.", "In r²SCAN+U, the closest state found with a higher spin on all of its Co lies 35 meV per such Co above the ground state. The balance between spin states depends strongly on the U, so the real crystal may be in another.", "Its competing phases had fewer starts in their searches, so one with Co may have a lower state too, which would raise the energy above the hull."]}, "run_times": {"relaxation_and_ground_state": ["The learned potential PET-OMat, first guess at the structure, which DFT may not use (20 atoms): 9 s on 4 vCPUs (Intel Xeon).", "r²SCAN+U single point, 9 runs (20 atoms): from 15 s (72 k-points, light settings) to 80 s (45 k-points, spin-polarised) on 4 vCPUs, summing to 5.6 min.", "r²SCAN+U single point, 54 runs (spin-polarised): from 8 s (20 atoms, 40 k-points, light settings) to 3.5 min (40 atoms, 90 k-points) on 16 vCPUs, summing to 30 min.", "r²SCAN+U search for the lowest filling of the orbitals, 4 runs (20 atoms, 12 k-points, spin-polarised, light settings): 33 s to 7.7 min each on 4 vCPUs, summing to 15 min.", "r²SCAN+U search for the lowest filling of the orbitals (40 atoms, 6 k-points, spin-polarised, light settings): 24 s on 16 vCPUs (Intel Xeon).", "r²SCAN+U relaxation, 13 runs: from 18 s (20 atoms, 90 k-points, spin-polarised, 2 steps) to 6.0 min (40 atoms, 90 k-points, spin-polarised, 8 steps) on 16 vCPUs, summing to 22 min.", "r²SCAN+U relaxation, 3 runs (20 atoms): from 74 s (40 k-points, 7 steps) to 2.8 min (72 k-points, spin-polarised, 10 steps) on 4 vCPUs (Intel Xeon), summing to 6.1 min.", "r²SCAN+U single point with band energies, 2 runs (40 atoms, 90 k-points, spin-polarised): 1.7 min (bands at 30 k-points) and 2.6 min (bands at 53 k-points) on 16 vCPUs (Intel Xeon).", "Together these used 17 vCPU-hours."]}}